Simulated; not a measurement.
{"formula": "Zr2V3Si", "space_group": "P6_3/mmc", "property": "plasma frequency and Fermi velocity", "method": {"name": "r²SCAN", "program": "Our DFT code and BoltzTraP2 26.3.1", "known_error": "In our tests on 28 metals, its plasma frequencies missed the measured ones by 13% in the median and were mostly too high, most of all in the magnets Fe and FeSn, at 1.7 and 2.6 times the measured."}, "notes": ["BoltzTraP2 interpolated the bands from 455 irreducible k-points. The sums over the Fermi surface are at 300 K, without spin–orbit coupling, averaged over magnetic domains. The plasma frequency is Drude's, unscreened. All electrons are taken to have one mean free path λ, which isn't calculated. Correlations that make electrons heavier are left out.", "These are the figures of the magnetic order that is given, and can change much with that order.", "The remaining notes are on the crystal's structure and ground state.", "r²SCAN can give a metal moments that are too large, or that the real one lacks, and can choose the wrong order."], "caution": "The crystal's structure or ground state is in some doubt; see the notes after the results.", "structure": {"cell": {"a": 5.209, "c": 8.552}, "sites": [["Zr", "4f", "1/3", "2/3", 0.0563], ["V", "6h", 0.8265, 0.653, 0.25], ["Si", "2a", 0, 0, 0]], "relaxed_in": "r²SCAN", "starting_structure": "a calculated one from the Alexandria database"}, "values": {"plasma_frequency_eV": 2.23, "rms_fermi_velocity_1e5_m_per_s": 2.3, "resistivity_times_mean_free_path_1e-16_ohm_m2": 25.0, "lowest_plasma_frequency_eV": 2.11, "highest_plasma_frequency_eV": 2.29, "resistivity_times_mean_free_path_along_best_axis_1e-16_ohm_m2": 23.9, "resistivity_times_mean_free_path_along_worst_axis_1e-16_ohm_m2": 27.7, "spin_polarisation_of_current_percent": 14}, "ground_state": {"method": "r²SCAN", "program": "our DFT code", "energy_above_hull_meV_per_atom": 93, "magnetic_order": "ferrimagnetic"}, "repeats": [{"of": "a sum over the Fermi surface", "report": ["Fermi surface at 300 K, on the structure that our DFT code relaxed, by BoltzTraP2 on VASP's bands in r²SCAN without spin–orbit coupling, averaged over magnetic domains.", "The plasma frequency is 2.29 eV in the ab plane and 2.12 along c, with a root mean square of 2.24. The root-mean-square velocity is 2.31 × 10⁵ m/s.", "With one mean free path for all electrons, the resistivity times that path is 23.9 × 10⁻¹⁶ Ω m² in the ab plane and 27.7 along c, with a harmonic mean of 25.0.", "The mean plasma frequency is 1.68 eV for the majority spin and 1.47 eV for the minority spin, which add in squares. In this sum the two have 0.39 and 0.21 states per eV and atom, with root-mean-square velocities of 2.16 and 2.56 × 10⁵ m/s. With one relaxation time, the current's spin polarisation is 13%, in favour of the majority spin.", "Each run chooses its own uniform k-mesh, which here has 2,916 points, so part of any difference from another run may be the mesh's."], "run_times": {"this_calculation": ["BoltzTraP2, band interpolation and Boltzmann transport, 3 runs (12 atoms): from 4 s (19 bands, 78 irreducible k-points) to 9 s (20 bands, 455 irreducible k-points) on 4 vCPUs (AMD EPYC), summing to 18 s."]}}], "notes_on_the_results": {"notes": ["The plasma frequency is 2.29 eV in the ab plane and 2.11 along c, with a root mean square of 2.23.", "The resistivity times λ is 23.9 × 10⁻¹⁶ Ω m² in the ab plane and 27.7 along c, with a harmonic mean of 25.0.", "The mean plasma frequency is 1.68 eV for the majority spin and 1.46 eV for the minority spin, which add in squares. In these sums the two spins have 0.39 and 0.21 states per eV and atom, with root-mean-square velocities of 2.16 and 2.54 × 10⁵ m/s. With one relaxation time, the current's spin polarisation is 14%, in favour of the majority spin.", "The remaining notes are on the crystal's structure and ground state.", "A non-collinear magnetic order, of which none was calculated, is likely to be lower.", "In its magnetic order, a distortion shifts atoms by up to 0.02 Å, which is averaged out in the structure that is given."]}, "run_times": {"this_property": ["Our DFT code, r²SCAN single point with band energies, 5 runs (12 atoms, 500 k-points, spin-polarised): from 34 s (bands at 78 k-points) to 88 s (bands at 455 k-points) on 16 vCPUs (Intel Xeon), summing to 5.3 min.", "BoltzTraP2, band interpolation and Boltzmann transport, 3 runs (12 atoms): from 6 s (20 bands, 193 irreducible k-points) to 9 s (20 bands, 455 irreducible k-points) on 4 vCPUs (AMD EPYC), summing to 23 s.", "Together these used 87 vCPU-minutes."]}}